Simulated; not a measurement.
{"formula": "CaLaRh4Ge4", "space_group": "P4/mmm", "property": "relaxed structure and formation energy", "method": {"name": "r²SCAN", "program": "dft", "known_error": "On alloys and other crystals with few anions or none in our tests, it missed measured formation enthalpies by 0.05 eV per atom and volumes by 1.5% on average. Its competing phases and elements may have used any of our builds. Put on one zero, their energies agreed within 0.13 meV per atom in nine of ten, but about one magnetic run in fifty ended in another state."}, "notes": ["A learned potential took the relaxation's first steps, and DFT finished it. No distortion of lower symmetry was looked for, except any that an order of spins or orbitals brings, so the crystal may be unstable against one.", "The hull is built from a list of measured and predicted phases of these elements, in the same method. Most of those were relaxed by a learned potential and then loosely by DFT, which in a few left the potential's cell as it was.", "In our tests the cohesive energies of 22 transition metals missed by 0.4 eV per atom on average, and a compound carries its elements' errors in proportion.", "The states at the Fermi level are averaged over about 0.1 eV.", "A label such as Ge1 counts that element's sites, in the structure's order.", "The formation energy is relative to fcc Ca, double hcp La, fcc Rh and diamond Ge.", "Our list of phases has no other structure of this formula, so none was compared."], "structure": {"cell": {"a": 4.166, "c": 10.524}, "sites": [["Ca", "1a", 0, 0, 0], ["La", "1d", 0.5, 0.5, 0.5], ["Rh", "4i", 0, 0.5, 0.2468], ["Ge", "2g", 0, 0, 0.3683], ["Ge", "2h", 0.5, 0.5, 0.1231]], "relaxed_in": "r²SCAN", "before_relaxation": {"source": "a calculated one, made by putting other elements into a structure from the Materials Project or the Crystallography Open Database and relaxing it with the learned potential PET-OMat", "space_group": "P4/mmm", "cell": {"a": 4.208, "c": 10.549}, "sites": [["Ca", "1a", 0, 0, 0], ["La", "1d", 0.5, 0.5, 0.5], ["Rh", "4i", 0, 0.5, 0.2475], ["Ge", "2g", 0, 0, 0.3702], ["Ge", "2h", 0.5, 0.5, 0.1239]]}}, "values": {"formation_energy_eV_per_atom": -0.91, "energy_above_hull_meV_per_atom": 7, "cohesive_energy_eV_per_atom": 5.24, "band_gap_eV": 0.0, "states_at_fermi_level_per_eV_per_atom": 0.45, "unenhanced_sommerfeld_coefficient_mJ_per_K2_per_mol_of_atoms": 1.06, "density_g_per_cm3": 8.01, "volume_Å3_per_atom": 18.27, "magnetic_order": "none", "dimensions_of_bonding": 3, "is_polar": false, "nearest_neighbours_Å": {"Rh–Ge": 2.44, "Ca–Ge": 3.22, "La–Ge": 3.26}, "neighbours": {"Ca": "8 Ge at 3.22 Å and 8 Rh at 3.33 Å", "La": "8 Ge at 3.26 Å and 8 Rh at 3.38 Å", "Rh": "4 Ge (2 at 2.44 and 2 at 2.46 Å), 4 Rh at 2.95 Å, 2 Ca at 3.33 Å and 2 La at 3.38 Å", "Ge1": "4 Rh at 2.44 Å, 1 Ge at 2.77 Å and 4 La at 3.26 Å", "Ge2": "4 Rh at 2.46 Å, 1 Ge at 2.59 Å and 4 Ca at 3.22 Å"}, "lowest_mixture_of_other_formulas": [{"formula": "CaRh2Ge2", "space_group": "I4/mmm", "share_of_atoms": 0.5, "formation_energy_eV_per_atom": -0.867, "structure_is_from": "the Materials Project"}, {"formula": "LaRh2Ge2", "space_group": "I4/mmm", "share_of_atoms": 0.5, "formation_energy_eV_per_atom": -0.967, "structure_is_from": "the Materials Project"}], "energy_above_that_mixture_meV_per_atom": 7}, "notes_on_the_results": {"notes": ["The relaxed crystal is itself among the listed phases, one built by analogy with a form of CaLaIr₄Ge₄.", "No lower state came from starting with parallel spins."]}, "run_times": {"relaxation_and_ground_state": ["The learned potential PET-MAD, first guess at the structure, which DFT may not use (10 atoms): 10 s on 4 vCPUs (AMD EPYC).", "r²SCAN single point, 5 runs (10 atoms): from 7 s to 15 s (both of those: 196 k-points, spin-polarised, light settings) on 4 vCPUs (AMD EPYC), summing to 52 s.", "r²SCAN relaxation (10 atoms, 200 k-points, 5 steps): 18 s on 4 vCPUs (AMD EPYC).", "r²SCAN relaxation (10 atoms, 486 k-points, 5 steps): 15 s on 16 vCPUs (AMD EPYC).", "r²SCAN single point with band energies (10 atoms, 256 k-points, bands at 126 k-points): 10 s on 16 vCPUs (AMD EPYC).", "Together these used 12 vCPU-minutes."]}}